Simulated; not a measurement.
{"formula": "CaNiRuAs2", "space_group": "I-4m2", "property": "band gap", "method": {"name": "HSE06, without phonons or spin–orbit coupling", "program": "dft", "known_error": "In our tests HSE06 closed several narrow gaps, of up to 0.3 eV, and an optical one of 0.75 eV. A zero can also be false where the real crystal has a lower symmetry."}, "notes": ["The run keeps the crystal's symmetry, so it could miss a gap that needs orbitals or charges to order.", "An atomic sphere holds only a third to three quarters of a 4d or 5d ion's spin."], "caution": "The crystal's structure or ground state is in some doubt; see the notes after the results.", "structure": {"cell": {"a": 3.924, "c": 11.61}, "sites": [["Ca", "2a", 0, 0, 0], ["Ni", "2c", 0, 0.5, 0.25], ["Ru", "2d", 0, 0.5, 0.75], ["As", "4e", 0, 0, 0.3675]], "relaxed_in": "r²SCAN", "starting_structure": "a calculated one from the Alexandria database"}, "values": {"band_gap_eV": 0.0, "sizes_of_the_largest_moments_within_atomic_spheres_μB": {"Ni": 0.44, "Ru": 0.11}}, "ground_state": {"method": "r²SCAN", "program": "dft", "energy_above_hull_meV_per_atom": 70, "band_gap_eV": 0.0, "magnetic_order": "ferromagnetic", "kind_of_order_is_decided_in_this_method": false}, "notes_on_the_results": {"notes": ["Neither spin has a gap at the Fermi level in HSE06.", "The remaining notes are on the crystal's structure and ground state.", "The magnetic order is undecided, since the lowest states are too close to rank with confidence. DFT often gives a metal weak moments that the real one lacks, so this one's may not be real."]}, "run_times": {"this_property": ["HSE06 single point with band energies (5 atoms, 147 k-points, bands at 11 k-points, spin-polarised): 39 s on 16 vCPUs (AMD EPYC)."]}}